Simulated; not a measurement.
{"formula": "LiNbO3", "space_group": "R3c", "property": "point defect", "of": {"defect": "Nb on Li's site"}, "method": {"name": "HSE06 supercell at one k-point, with the atoms relaxed from where r²SCAN left them after a search in PBEsol, and corrected for its size, with r²SCAN's changes of energy in a larger supercell of 190 atoms", "program": "VASP 6.6.1, with our DFT code for the band gap and the permittivities, and pydefect 0.10.1 for the correction", "known_error": "This sort of defect wasn't checked systematically, but donors' levels deeper than 0.1 eV were 0.3 eV from measured ones on average, and anion vacancies' 0.5 eV; those tests had no larger supercell and no relaxation in the hybrid."}, "notes": ["Charges from +4 to +2 were calculated, in a supercell of 80 atoms whose images lie 10.3 Å apart. There, at one mean-value k-point, away from Γ, VASP relaxed eleven defect structures with PBEsol, and then, with r²SCAN, the best at each charge that the defect held. A relaxation stops, often at its first step in the second functional, once it is predicted to gain under 4 meV more in the first or 8 meV in the second, and that gain is counted. One that runs out of steps may have up to 50 meV left. The size correction (after Kumagai and Oba) uses a static permittivity of 24 to 39 by axis.", "Where Nb has a partly filled d or f shell, its levels are less sure, since its starting structures and spins are r²SCAN's, and a hybrid too can misplace such a shell.", "Only the nearest neighbours are listed, so longer bonds may be left out.", "The remaining notes are on the crystal's structure and ground state.", "In a wide-gap oxide of Ti, V, Nb, Ta, Mo or W, the gap in r²SCAN is typically 0 to 15% below the measured edge of absorption, by our tests."], "caution": "Some of these results are doubtful; see the notes after them.", "structure": {"cell": {"a": 5.137, "c": 13.885}, "sites": [["Li", "6a", 0, 0, 0], ["Nb", "6a", 0, 0, 0.2178], ["O", "18b", 0.0448, 0.3436, 0.2808]], "relaxed_in": "r²SCAN", "starting_structure": "a measured one from the Crystallography Open Database"}, "values": {"host_band_gap_eV": 5.12, "stable_charges": null, "transition_levels": [{"charges": "+4/+3", "above_valence_band_eV": 3.75, "below_conduction_band_eV": 1.37}, {"charges": "+3/+2", "above_valence_band_eV": 3.83, "below_conduction_band_eV": 1.29}, {"charges": "+2/+1", "above_valence_band_eV": null, "below_conduction_band_eV": null}, {"charges": "+1/0", "above_valence_band_eV": null, "below_conduction_band_eV": null}], "capture_of_a_carrier": {"charge_before": 3, "captures": "hole", "zero_phonon_line_eV": 3.75, "relaxation_energy_eV": 1.03, "mean_phonon_energy_meV": 77, "huang_rhys_factor": 13.4, "classical_barrier_to_nonradiative_capture_eV": 1.78, "emission_peak_if_radiative_eV": 2.71, "emission_width_at_300_K_eV": 0.7}}, "ground_state": {"method": "r²SCAN", "program": "our DFT code", "energy_above_hull_meV_per_atom": 0, "magnetic_order": "none"}, "notes_on_the_results": {"notes": ["VASP then relaxed the perfect cell and three of the defect's structures in HSE06, on the same lattice. The perfect cell's atoms moved by up to 0.03 Å, which gained 0.18 eV, and the defect's structures were given the same moves beforehand. The valence-band top is the perfect cell's highest level, moved by r²SCAN's step from its k-point to the true top. The gap of 5.12 eV is HSE06's by our DFT code on r²SCAN's structure, plus the 0.09 eV by which relaxing widened it at the cell's k-point.", "With r²SCAN, VASP also relaxed the states that are stable or nearly so in a larger supercell, of 190 atoms whose images lie 13.7 Å apart, and corrected them likewise. That changed their energies by +0.12 eV at +4, +0.06 eV at +3 and +0.08 eV at +2. HSE06 wasn't run in that cell, and its energies at those charges are given the same changes.", "As the Fermi level rises through the gap, the defect's charge seems to go from +4 to +3, then +2, then +1, then 0. (+4/+3) lies 3.75 eV above the valence-band top and 1.37 eV below the conduction-band bottom. (+3/+2) lies 3.83 eV above the valence-band top and 1.29 eV below the conduction-band bottom. (+2/+1) isn't settled: at a charge of +1, its electron might trap itself in so polar a crystal, and no distortion that would trap it was calculated. (+1/0) isn't settled: at a charge of +1, its electron might trap itself in so polar a crystal, and no distortion that would trap it was calculated. It isn't known whether the defect can turn negative.", "Counting from the valence-band top, the study from r²SCAN's energies, in HSE06's gap of 5.03 eV on r²SCAN's structure, has (+4/+3) at 3.75 eV; (+3/+2) at 3.85 eV; (+2/+1) not settled; (+1/0) not settled. Not all of that study's levels are settled.", "At a charge of +4, it has 6 O at 1.92 to 2.11 Å, where Li had 6 O at 2.07 to 2.25 Å. At a charge of +3, with one unpaired electron and 76% of the atoms' spin on one Nb, it has 6 O at 1.93 to 2.14 Å, where Li had 6 O at 2.07 to 2.25 Å. At a charge of +2, it has 6 O at 1.96 to 2.22 Å, where Li had 6 O at 2.07 to 2.25 Å, and lies 0.3 Å off the site.", "The defect's own relaxation in HSE06 gained 0.07 eV at +4, 0.06 eV at +3 and 0.05 eV at +2.", "At a charge of +3 the defect can capture a hole from the valence-band top, which frees 3.75 eV. The atoms then move, by 1.7 amu^½ Å in mass-weighted distance, and give 1.03 eV to phonons, so the emission peaks at 2.71 eV. Of that relaxation, 0.46 eV is the correction for the cell's size, mostly for the ions' polarisation beyond it. The motion and its forces are only those within the cell. By the forces that set off that motion, the phonons' mean energy is 77 meV, and so the Huang–Rhys factor is 13. That makes the band 0.66 eV wide at half its height in the cold, and 0.70 eV at 300 K. The two states' parabolas cross 1.8 eV up, which is the classical barrier to capture without light. Any error in HSE06's gap passes into these energies. Stiff modes rule the phonons' mean energy, so the Huang–Rhys factor is a lower bound. In our one test, HSE06 put the emission of C in GaN 0.6 eV too low.", "The charge +3 is stable by only 0.04 eV, which is within this method's error, so it may not be stable at all. In such a compound of Nb, HSE06's gap may be too wide as well as too narrow, and the levels' depths err with it."]}, "run_times": {"this_property": ["Our DFT code, r²SCAN single point (10 atoms, 108 k-points): 6 s on 4 vCPUs (AMD EPYC).", "Our DFT code, HSE06 single point with band energies (10 atoms, 4×4×4 k-mesh, bands at 5 k-points): 23 s on 16 vCPUs (AMD EPYC).", "Our DFT code, r²SCAN single point with band energies (10 atoms, 6×6×6 k-mesh, bands at 4 k-points): 8 s on 4 vCPUs (AMD EPYC).", "Our DFT code, r²SCAN DFPT Γ-point phonons, permittivity and Born charges with their ground state (10 atoms, 108 k-points, 108-point k-mesh for the density and further k-points of its own for the field's response): 26 s on 4 vCPUs (AMD EPYC 9R45).", "pydefect, finite-size charge corrections, 22 runs: 2 to 4 s each on 4 vCPUs, summing to 58 s.", "Its runs, timed or not, include those on the perfect crystal, and the semilocal search for the defect's structures."]}}